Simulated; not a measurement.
{"formula": "RbNaPtF6", "space_group": "P312", "property": "effective masses", "method": {"name": "r²SCAN without spin–orbit coupling or phonons, as the bare bands' conductivity masses, averaged over each edge's carriers at 300 K", "program": "The DFT code and BoltzTraP2 26.3.1"}, "notes": ["A carrier's mass is the harmonic mean over directions.", "The distance to the next band is the least at one k-point, among the states within 0.1 eV of the edge.", "Spin–orbit coupling on its heavy atoms can change the masses markedly.", "Coordinates of k are in the reciprocal axes of the conventional cell.", "The remaining notes are on the crystal's structure and ground state.", "In our tests on compounds of Rh, Ir, Pd, Pt or Au with oxygen or a halogen, the gap in r²SCAN was typically 30 to 50% narrower than HSE06's, which may itself be too wide.", "With spin–orbit coupling a gap in r²SCAN is usually too narrow, so it needn't be nearer the real one than the gap without."], "caution": "Some of these results are doubtful; see the notes after them.", "values": {"electron_mass_mₑ": 17, "electron_masses_by_direction_mₑ": {"in the ab plane": 19, "along c": 14}, "electron_density_of_states_mass_mₑ": 24, "effective_density_of_conduction_states_at_300_K_per_cm3": 3e+21, "conduction_bottom_at": "near k = (0.67, −0.33, 0.15)", "distance_to_the_next_conduction_band_eV": 0.0, "hole_mass_mₑ": 28, "hole_masses_by_direction_mₑ": {"in the ab plane": 24, "along c": 44}, "hole_density_of_states_mass_mₑ": 35, "effective_density_of_valence_states_at_300_K_per_cm3": 5.2e+21, "valence_top_at": "L", "distance_to_the_next_valence_band_eV": 0.0}, "structure": {"cell": {"a": 5.686, "c": 5.915}, "sites": [["Rb", "1a", 0, 0, 0], ["Na", "1d", "1/3", "2/3", 0.5], ["Pt", "1f", "2/3", "1/3", 0.5], ["F", "6l", 0.3888, 0.0464, 0.686]], "relaxed_in": "r²SCAN", "starting_structure": "a calculated one from the Alexandria database"}, "ground_state": {"method": "r²SCAN", "program": "dft", "energy_above_hull_meV_per_atom": 26, "magnetic_order": "none"}, "notes_on_the_results": {"notes": ["The conduction band comes within 0.02 eV of its bottom at L too."], "on_the_method": {"known_error": "We have no test on bands as narrow as its electrons' and holes', whose masses depend strongly on the functional, and whose real carriers often hop as small polarons."}}, "run_times": {"this_property": ["r²SCAN single point with band energies, 3 runs (9 atoms, 4×4×4 k-mesh): from 8 s (bands at 1 k-point) to 17 s (bands at 152 k-points) on 4 vCPUs (AMD EPYC), summing to 37 s.", "r²SCAN single point with band energies, 2 runs (9 atoms, 4×4×4 k-mesh, bands at 320 k-points): 13 to 14 s each on 16 vCPUs (AMD EPYC).", "BoltzTraP2, band interpolation and Boltzmann transport (9 atoms, 5 bands, 175 irreducible k-points): 6 s on 4 vCPUs (Intel Xeon).", "Together these used 10 vCPU-minutes."]}}